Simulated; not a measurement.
{"formula": "KWF5", "space_group": "C2/c", "property": "magnetic ordering temperature, exchange couplings and magnons", "method": {"name": "r²SCAN+U (U = 3 eV on W) fit to collinear orders' energies, with a classical Monte Carlo", "program": "The DFT code and UppASD 6.0.2", "known_error": "On oxides and fluorides with a U it was mostly too low, and came within a quarter of the measured ordering temperature for 7 of 9 in our first test but only 1 of 11 in a second, where it gave 0.1 to 2 times the measured one, and it was far too high for a ferromagnetic iodide."}, "notes": ["These values belong to the calculated collinear order, which may well not be the real one, and another order would have others.", "The couplings are from the energies of collinear orders, with the relaxed crystal held. 15 runs were made, in cells of up to 28 atoms. The k-meshes have 18 to 36 points.", "The magnons are from linear spin-wave theory without anisotropy.", "The Curie–Weiss temperature is much rougher than an ordering temperature, and can have the wrong sign where couplings compete.", "A coupling's neighbours are the number of such pairs that an atom of its first site has, on average.", "With the same couplings, quantum spins S would have mean-field and Curie–Weiss temperatures (S + 1)/S times as large as these classical ones.", "With a U the couplings and magnons may still be too strong. Classical spins order too low, which can hide that in the temperature.", "The values leave out spin–orbit coupling.", "The remaining notes are on the crystal's structure and ground state.", "The gap in r²SCAN+U may be too narrow, but a U on Mo or W can also open a gap in a crystal that is really a metal.", "The magnetic orders were compared without spin–orbit coupling, which is strong on W, and can change which is lowest.", "r²SCAN+U can choose the wrong magnetic order, or give one to a crystal that really has none."], "caution": "Some of these results are doubtful; see the notes after them.", "structure": {"cell": {"a": 9.971, "b": 7.339, "c": 8.012, "beta": 115.18}, "sites": [["K", "4e", 0, 0.4647, 0.25], ["W", "4a", 0, 0, 0], ["F", "4e", 0, 0.0759, 0.25], ["F", "8f", 0.0108, 0.262, 0.9692], ["F", "8f", 0.2136, 0.0145, 0.6152]], "relaxed_in": "r²SCAN+U (U = 3 eV on W)", "starting_structure": "a calculated one from the Alexandria database"}, "values": {"neel_temperature_K": null, "mean_field_temperature_K": 36, "curie_weiss_temperature_K": -35, "model_keeps_the_order": true, "magnon_bandwidth_meV": 9.4, "fastest_magnon_speed_km_per_s": 5.7, "slowest_magnon_speed_km_per_s": 0.19, "mean_spins_with_what_they_induce_μB": {"W": 2.0}, "chief_couplings": [{"pair": "W–W", "distance_Å": 4.01, "neighbours": 2, "spins": "opposed", "J_meV": -4.55}, {"pair": "W–W", "distance_Å": 6.11, "neighbours": 4, "spins": "opposed", "J_meV": 0.0}, {"pair": "W–W", "distance_Å": 6.19, "neighbours": 2, "spins": "parallel", "J_meV": 0.01}, {"pair": "W–W", "distance_Å": 7.34, "neighbours": 2, "spins": "parallel", "J_meV": 0.0}, {"pair": "W–W", "distance_Å": 8.01, "neighbours": 2, "spins": "parallel", "J_meV": 0.05}]}, "ground_state": {"method": "r²SCAN+U", "program": "dft", "energy_above_hull_meV_per_atom": 16, "magnetic_order": "antiferromagnetic"}, "notes_on_the_results": {"notes": ["They are fitted to E = −Σ J e·e over pairs of unit vectors, so a positive J favours parallel spins. There are 6 couplings, out to 8.0 Å, which take in those of longer bonds. Of the couplings, 1 is too small to tell from none, and taken as none. The fit misses the energies by 0.00 meV per spin, where those energies span 9.1 meV per spin.", "All of one atom's couplings add up to: W +9.22 meV. In such a sum each counts as positive where it favours this order. In the model, parallel spins lie 9.1 meV per spin above this order, with the structure held.", "In the model this order is stable against every small turn, so no spiral, canting or other order lies lower.", "In a classical Monte Carlo (UppASD) it orders at 2.4 K, against 36 K in mean field. Its couplings of over a twentieth of the strongest join the spins only into chains. The Monte Carlo's figure then rests on what little holds the order together, and on the shape of the sample that was simulated, so it isn't given as a value. Whether and where the real crystal orders would also depend on quantum fluctuations and on the anisotropy, which is left out.", "The remaining notes are on the crystal's structure and ground state.", "The lowest calculated mixture of competing phases rests on the fitted energy of W, with which that metal's compounds are usually off by 0.1 eV for each of its atoms, and seldom by over 0.3. Alloys and other metal-rich compounds of W are left out in r²SCAN+U, and one of them might lower the mixture."]}, "run_times": {"this_property": ["r²SCAN+U single point, 2 runs (14 atoms, 36 k-points, spin-polarised): 29 to 33 s each on 4 vCPUs (Intel Xeon).", "r²SCAN+U single point, 13 runs (28 atoms, spin-polarised): from 6 s (3×3×3 k-mesh) to 31 s (20 k-points) on 16 vCPUs, summing to 4.4 min.", "UppASD, classical Heisenberg Monte Carlo temperature scan with the model's ground state and spin waves (2 spins and 12 couplings per cell, supercells of some thousands of spins): 15 s on 16 vCPUs (Intel Xeon).", "Together these used 79 vCPU-minutes."]}}